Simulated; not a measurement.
{"property": "capture of carriers at a defect's level", "host": "bixbyite In₂O₃", "formula": "In2O3", "space_group": "Ia-3", "defect": "Mo on a site of In", "symbol": "Mo_In", "level": "(+3/+2)", "lies_on": "site 2 of In's 2 kinds (6 O at a mean 2.19 Å in the crystal)", "series": ["Capture at the levels of Mo_In in bixbyite In₂O₃", "Capture at the (+3/+2) level of Mo_In in bixbyite In₂O₃, alone and with a neighbouring defect", "Capture at the (+3/+2) level of defects on a site of In in bixbyite In₂O₃", "Capture at the (+3/+2) level of Mo on a cation's site, in several hosts"], "method": "Every value is calculated by DFT, and not measured, in our plane-wave PAW DFT code. Each is under its method's name: the screened hybrid HSE06; DD-r²SCAN, which is r²SCAN with a share of 1/ε∞ = 0.232 of unscreened exact exchange; the middle-range hybrid HISS; or plain r²SCAN, whose gap is too narrow. The cell has 160 sites, on r²SCAN's lattice, with one mean-value k-point and smooth cutoffs centred on 510 eV (HSE06 and HISS) and 540 eV (DD-r²SCAN and r²SCAN). Each charge's start came from a search of many sites, shapes and spins in r²SCAN and HSE06, on an earlier build. HSE06 relaxed those starts. To find two states that a downhill path joins, one charge's structure is then given the other charge and relaxed. Each method relaxed both states at those spins, and followed each along the line through the minima, with closed shells kept unpolarised. Lower electronic states were searched for at both minima's structures, and not at the other points. The points take a looser SCF tolerance than the default, which moved a test's energy by under 0.2 meV. Where the carrier leaves its orbital on the defect, the difference of the two curves is extended as a straight line. Levels have Kumagai and Oba's correction (Phys. Rev. B 89, 195205), and count from that method's own band edges. The ions beyond the cell are added, as a second vibration that a point charge displaces, to the relaxation energies, Huang–Rhys factors, light, barriers and cross-sections. Cross-sections follow Alkauskas, Yan and Van de Walle (Phys. Rev. B 90, 075202), on each method's anharmonic curves. All take HSE06's electron–phonon coupling with the bands within 26 meV of the edge, uncorrected for the cell's charge, and a point charge's Sommerfeld factor at HSE06's harmonic mean mass. That analysis is by our own code. There is no spin–orbit coupling, dispersion term, vibrational entropy or narrowing of the gap by vibrations.", "lab_check": {"result": "This kind missed most of the marks that were set before it was compared with measurements. Only its levels passed. The figures are HSE06's, mostly for Si, Ge and GaN, and no gate oxide or silicon nitride was checked.", "levels": "Passed in HSE06 and DD-r²SCAN, and missed in the other two. 55 of 57 were found, and missed by 0.13 eV on average (10% of the gap), and by up to 0.67. DD-r²SCAN's missed by 0.13, HISS's by 0.18 and r²SCAN's by 0.28. Differences within a host missed by 0.14 eV, which is 90% of their mean size, though those over 0.2 eV had the right sign in 93% of pairs. The only three in oxides (Ga₂O₃ and ZnO) were all about 0.4 eV too shallow (34 to 71% of their depth). HSE06's gaps of GaN and AlN are 8% too narrow, and the other hybrids' 5 to 16% too wide. Oxides' gaps may be further off.", "relaxation_energies": "Missed. 20 were too large by 0.17 eV on average (53% of the measured mean), as an offset and not a factor, and the other hybrids' were larger still. In GaN about 0.07 eV of that comes from how the measured ones are defined. Changes within a host were good to 28%, and those over 0.1 eV had the right sign in 96% of pairs. Ten phonon energies were 37% too low, largely as they leave out the ions beyond the cell.", "light": "Missed. All 16 energies were too low, by 0.45 eV on average (17%; DD-r²SCAN's missed by 12% and HISS's by 11%) and by up to 1.3 in ZnO, though changes over 0.2 eV within a host all had the right sign. Ten widths in GaN were within 11% on average, but their order was unreliable.", "cross_sections": "Missed badly. 30 of 44 got a value. The 16 that release under three times their relaxation energy were off by a median factor of 10, and by up to 10⁵. The other 14 were off by a median factor of about 6,000, and by up to 10¹⁰ or more, nearly all too low, as were all 7 at attractive centres.", "barriers": "Missed. The cross-sections' own had a value for only 11, which missed by 0.02 eV on average, or as much as their size. Of the 16 classical barriers on the curves, 8 were under 0.1 eV, and the rest were 0.12 to 2.3 eV. So a high barrier or a small cross-section here doesn't show that the real capture is slow."}, "known_error": "A random sample, of 69 levels of 25 defects, was repeated in HSE06 in a cell about twice as large, at one k-point. In gaps over 2 eV the levels moved by 0.3% of the gap on average, the relaxation energies by 1.5% of their mean and the barriers by 5% of theirs. In narrower gaps those were 1.3%, 7% and 27%, the last mostly in a few cases. Cross-sections typically moved under twofold, but at worst by over 10⁵ (in Ge). By the later, fuller set of those repeats, about one in nine distances between the minima, and one in seven Huang–Rhys factors, moved by 10% or more. Searching 26 crossings in all coordinates changed their barriers by about 20% of their mean, and lowered 5 by over 0.1 eV. In a small cell, VASP's HSE06 repeated 172 sums of the two relaxation energies to 0.3% of their mean in the wider gaps, and to 0.5% in the narrower. In one more it ended in another electronic state, and was 55% higher. A barrier that rests on an extended curve is rough. Searching 61 defects again, with three times the random moves, found a lower state at 7 of their 183 stable charges (4%).", "definitions": "Q is the mass-weighted distance along the straight line from the higher charge's minimum (x = 0) to the lower's (x = 1). A charge's relaxation energy is its energy at the other's structure above its own minimum. Its phonon energy is from the cell's curvature along Q about that minimum, and its Huang–Rhys factor counts the phonons in its relaxation. A barrier on the curves is the least classical energy at which the two states meet, with the carrier at its band's edge. Tunnelling or a crossing off the line can make a real activation energy far lower, and a repulsive centre's field adds to it. Marcus's is (released − λ)²/4λ, for the mean relaxation energy λ, where the two are within twofold. A capture is inverted if it releases more than the final charge's relaxation energy. Light's energies are vertical ones, between the level and that band's edge. They're given where they lie in the gap and both charges keep the carrier on the defect, and don't show that it glows. A width is at half height, for a Gaussian. It takes one vibration along the line for all those in the cell, and so is narrower than they would give wherever soft and stiff ones both take part. A cross-section is for direct capture by many phonons alone, into one final structure, and is the coefficient over √(3kT/m), with the density-of-states mass. It leaves out capture through excited or hydrogen-like states, other vibrations, Auger capture and light, so a real one can be far larger. The carrier is taken to be in its band, though many oxides trap holes by themselves. A host's atom between the sites, with an empty site beside it, has sometimes just swung aside by about 1 Å, with its bonds whole. A small v is a vacancy.", "notes_with_values_in_HSE06_unless_they_name_another_method": ["In this host HSE06 traps a hole with no defect, about 0.12 eV from its band's edge. So a defect binds one only by as much as its level is deeper than that."], "band_gap_eV": {"HSE06": 2.6, "DD-r²SCAN": 3.52, "HISS": 3.55, "r²SCAN": 1.67}, "level_above_valence_band_eV": {"HSE06": 1.61, "DD-r²SCAN": 1.92, "HISS": 1.81, "r²SCAN": 1.06}, "distance_between_the_minima_u½Å": {"HSE06": 1.85, "DD-r²SCAN": 1.84, "HISS": 1.95, "r²SCAN": 1.61}, "longest_move_of_an_atom_Å": {"HSE06": 0.1, "DD-r²SCAN": 0.11, "HISS": 0.11, "r²SCAN": 0.1}, "part_of_each_relaxation_energy_from_ions_beyond_the_cell_eV": 0.22, "states": [{"charge": 3, "net_spin_μB": 0, "structure_in_HSE06": "One Mo lies on a 6-fold site of In, with 6 O at 1.82 to 2.19 Å.", "relaxation_energy_eV": {"HSE06": 0.88, "DD-r²SCAN": 0.92, "HISS": 1.0, "r²SCAN": 0.74}, "phonon_energy_meV": {"HSE06": 42, "DD-r²SCAN": 43, "HISS": 43, "r²SCAN": 42}, "Huang_Rhys_factor": {"HSE06": 19.0, "DD-r²SCAN": 19.0, "HISS": 21.0, "r²SCAN": 15.0}}, {"charge": 2, "net_spin_μB": 1, "structure_in_HSE06": "One Mo lies on a 6-fold site of In, with 6 O at 1.87 to 2.19 Å.", "relaxation_is_a_rough_one_from_an_extended_curve_in": "r²SCAN", "relaxation_energy_eV": {"HSE06": 0.91, "DD-r²SCAN": 0.96, "HISS": 1.04, "r²SCAN": 0.69}, "phonon_energy_meV": {"HSE06": 40, "DD-r²SCAN": 42, "HISS": 42, "r²SCAN": 42}, "Huang_Rhys_factor": {"HSE06": 20.0, "DD-r²SCAN": 21.0, "HISS": 23.0, "r²SCAN": 14.0}}], "electron_capture": {"reaction": "Mo_In(+3) + e⁻ → Mo_In(+2)", "centre": "attractive", "energy_released_eV": {"HSE06": 1.0, "DD-r²SCAN": 1.6, "HISS": 1.74, "r²SCAN": 0.61}, "barrier_rests_on_an_extended_curve_in": "HSE06, DD-r²SCAN and r²SCAN", "barrier_on_the_curves_eV": {"HSE06": 0.0, "r²SCAN": 0.0}, "Marcus's_barrier_eV": {"HSE06": 0.0, "DD-r²SCAN": 0.12, "HISS": 0.13, "r²SCAN": 0.0}, "emitted_light_eV": {"HSE06": 0.09, "DD-r²SCAN": 0.64, "HISS": 0.69}, "its_width_at_0_K_eV": {"HISS": 0.54}, "absorbed_light_that_frees_the_carrier_eV": {"HSE06": 1.88, "DD-r²SCAN": 2.52, "HISS": 2.74, "r²SCAN": 1.36}, "doubts_on_the_cross_section": "An attractive centre often captures much faster through its hydrogen-like states.", "direct_multiphonon_cross_section_at_300_K_cm²": {"HSE06": 3.4e-15, "DD-r²SCAN": 2.6e-16, "HISS": 2.4e-16, "r²SCAN": 2.7e-15}, "its_range_among_the_hybrids_in_decades": 1.2, "in_HSE06": {"coupling_eV_per_u½Å": 0.0059, "coupling_taken_at": "Mo_In(+2)", "Sommerfeld_factor_at_300_K": 22.0, "coefficient_at_300_K_cm³_per_s": 8.5e-08, "cross_section_cm²": {"150 K": 7.4e-15, "450 K": 2e-15}, "its_activation_energy_near_300_K_eV": -0.03}}, "hole_capture": {"reaction": "Mo_In(+2) + h⁺ → Mo_In(+3)", "centre": "repulsive", "energy_released_eV": {"HSE06": 1.61, "DD-r²SCAN": 1.92, "HISS": 1.81, "r²SCAN": 1.06}, "barrier_on_the_curves_eV": {"r²SCAN": 0.04}, "Marcus's_barrier_eV": {"HSE06": 0.14, "DD-r²SCAN": 0.25, "HISS": 0.15, "r²SCAN": 0.04}, "emitted_light_eV": {"HSE06": 0.73, "DD-r²SCAN": 1.0, "HISS": 0.81, "r²SCAN": 0.31}, "its_width_at_0_K_eV": {"HSE06": 0.47, "DD-r²SCAN": 0.49, "HISS": 0.5}, "absorbed_light_that_frees_the_carrier_eV": {"HSE06": 2.52, "DD-r²SCAN": 2.88, "HISS": 2.85}, "doubts_on_the_cross_section": "A point charge overstates the repulsion of so heavy or weakly screened a carrier.", "direct_multiphonon_cross_section_at_300_K_cm²": {"HSE06": "under 1e-24", "DD-r²SCAN": "under 1e-24", "HISS": "under 1e-24", "r²SCAN": "under 1e-24"}, "in_HSE06": {"coupling_eV_per_u½Å": 0.0024, "coupling_taken_at": "Mo_In(+3)", "Sommerfeld_factor_at_300_K": 2.3e-10}}, "agreement_between_methods": {"the_level_lies": {"in the gap's upper half": "HSE06, DD-r²SCAN, HISS and r²SCAN"}, "the_lower_barrier_on_the_curves_is": {"the electron's": "HSE06, DD-r²SCAN and HISS", "neither, within 0.05 eV or both too high": "r²SCAN"}, "the_electron's_capture_is": {"inverted": "HSE06, DD-r²SCAN and HISS", "not inverted": "r²SCAN"}, "the_hole's_capture_is": {"inverted": "HSE06, DD-r²SCAN, HISS and r²SCAN"}, "range_of_λ_among_the_hybrids_as_percent_of_its_mean": 13}, "atoms_in_HSE06": {"orbital_that_takes_the_carrier": "By Löwdin's projections at x = 0.5 and one k-point, which can make like atoms differ, it has 67% on Mo1 (mostly d), 7% on O1 (mostly p) and 7% on O2 (mostly p), and 1% on the half of the atoms that is furthest from the defect.", "bonds_and_near_distances_that_change_most_Å_from_+3_to_+2": ["In2–O1 2.417 → 2.285", "In1–O2 2.415 → 2.285", "O1–Mo1 1.824 → 1.932", "O2–Mo1 1.824 → 1.932", "In4–O1 2.398 → 2.308", "In3–O2 2.397 → 2.307"], "columns": "atom | place at x = 0, in Å from the defect's middle | move to x = 1, in Å | moments at x = 0 and 1, in μB | Bader charges likewise", "nearest_atoms": ["Mo1 | 0.00 0.00 0.00 | 0.00 0.04 0.00 | 0.00 0.81 | 2.91 2.65", "O1 | 0.95 -1.31 0.84 | 0.09 -0.01 0.06 | 0.00 0.04 | -1.15 -1.24", "O2 | -0.95 -1.31 -0.84 | -0.09 -0.01 -0.06 | 0.00 0.04 | -1.15 -1.24", "O3 | 1.30 0.63 -1.12 | 0.04 -0.01 -0.04 | 0.00 0.00 | -1.14 -1.20", "O4 | -1.30 0.63 1.12 | -0.04 -0.02 0.04 | 0.00 0.00 | -1.14 -1.20", "O5 | -1.15 1.25 -1.38 | 0.00 0.05 0.01 | 0.00 0.01 | -1.29 -1.29", "O6 | 1.15 1.25 1.38 | 0.00 0.05 -0.01 | 0.00 0.01 | -1.29 -1.29", "In1 | -2.59 -0.22 -2.24 | 0.03 -0.02 0.03 | 0.00 0.01 | 1.98 1.97", "In2 | 2.59 -0.22 2.24 | -0.03 -0.02 -0.03 | 0.00 0.01 | 1.98 1.97", "In3 | -2.59 -2.83 0.02 | 0.03 0.03 -0.01 | 0.00 0.00 | 1.99 1.98", "In4 | 2.59 -2.83 -0.02 | -0.03 0.03 0.01 | 0.00 0.00 | 1.98 1.99", "In5 | -0.31 -2.86 -2.61 | -0.02 0.04 0.04 | 0.00 0.00 | 1.98 1.98"]}, "curves_in_HSE06": {"columns": "x | Q in u½Å | the cell's energy in eV above its own minimum, of Mo_In(+3) | of Mo_In(+2). Brackets mark a point that the curve leaves out, as one charge's electrons are changing their state there or before it, and a dash one that wasn't obtained.", "points": ["-1.76 | -3.26 | 2.623 | –", "-1.33 | -2.46 | 1.419 | –", "-0.89 | -1.66 | 0.617 | –", "-0.45 | -0.84 | 0.151 | (1.046)", "0.00 | 0.00 | 0.000 | 0.687", "0.25 | 0.46 | 0.044 | 0.384", "0.50 | 0.93 | 0.171 | 0.169", "0.75 | 1.39 | 0.376 | 0.042", "1.00 | 1.85 | 0.657 | 0.000", "1.45 | 2.69 | 1.350 | 0.138", "1.95 | 3.61 | 2.361 | 0.599", "2.46 | 4.55 | 3.651 | 1.402", "2.98 | 5.52 | 5.255 | 2.607"]}, "host_crystal": {"primitive_cell_Å": ["5.0785 5.0785 5.0785", "5.0785 -5.0785 -5.0785", "-5.0785 5.0785 -5.0785"], "supercell_matrix": [[-1, 1, 0], [-1, -1, -2], [-1, -2, -1]], "nearest_image_Å": 14.4, "means_over_directions_in_r²SCAN": {"optical_permittivity": 4.31, "static_permittivity": 10.5, "mean_longitudinal_optical_phonon_meV": 70}, "masses_of_one_band_and_valley_in_HSE06": {"electron": {"density_of_states": 0.22, "harmonic_mean": 0.22}, "hole": {"density_of_states": 5.0, "harmonic_mean": 4.4}}}, "run_times": ["HSE06 relaxation and search for lower electronic states in our DFT code, 3 runs (160 atoms): 21 to 44 s each on one H200.", "HSE06 in our DFT code: both charges' relaxations, the points of both curves, and the searches for lower electronic states (160 atoms): 196 s on one H200.", "HSE06 relaxation of the perfect supercell, and band edges in the primitive cell, in our DFT code (160 atoms): 18 s on one H200.", "HSE06 electron–phonon couplings with the band edges in our DFT code (160 atoms): 226 s on one H200.", "DD-r²SCAN in our DFT code: both charges' relaxations, the points of both curves, and the searches for lower electronic states (160 atoms): 260 s on one H200.", "DD-r²SCAN relaxation of the perfect supercell, and band edges in the primitive cell, in our DFT code (160 atoms): 17 s on one H100.", "HISS in our DFT code: both charges' relaxations, the points of both curves, and the searches for lower electronic states (160 atoms): 262 s on one H200.", "HISS relaxation of the perfect supercell, and band edges in the primitive cell, in our DFT code (160 atoms): 38 s on one H200.", "r²SCAN in our DFT code: both charges' relaxations, the points of both curves, and the searches for lower electronic states (160 atoms): 577 s on 32 vCPUs (AMD EPYC).", "r²SCAN relaxation of the perfect supercell, and band edges in the primitive cell, in our DFT code (160 atoms): 28 s on 32 vCPUs (AMD EPYC)."]}